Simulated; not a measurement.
{"property": "formation energy and charge levels of a defect in a 2D semiconductor or insulator", "host": "monolayer MoS₂ (2H) under 2% biaxial tension", "formula": "MoS2", "defect": "Y on a site of Mo", "symbol": "Y_Mo", "series": ["Atoms on a site of Mo, in monolayer MoS₂ under 2% biaxial tension, with what is put in changing", "Y_Mo in monolayer MoS₂, with the biaxial strain changing"], "method": "Plane-wave PAW DFT in our DFT code, on a free-standing monolayer that repeats only in its plane, with no symmetry and no vibrations. r²SCAN+rVV10 made 64 rough relaxations in a cell of 48 sites at one k-point, from different sites, remade bonds, random moves and net spins, and from the lowest neutral shapes among 120 relaxations in a learned potential. The search had no starts from the learned potential PET-MAD. In 3,051 other cases its starts gave a neutral form over 0.1 eV (4% of a typical gap) below the other first starts' in 1.0%, and such a form of another defect in 2.4%. That test covered only neutral states. r²SCAN+rVV10 relaxed the lowest few at each charge in the main cell of 108 sites at Γ, and HSE06, which has no dispersion here, relaxed the lowest few of those, and each charge's shape at the next. r²SCAN+rVV10 also tried HSE06's lowest. rev-vdW-DF2 relaxed only r²SCAN+rVV10's lowest, or failing that HSE06's. Each of these three functionals has its own lattice, which is strained and held. Forces were brought under 0.025 eV/Å. The charges from −2 to +2 were tried. The screened hybrid is a single point on HSE06's structure. It is r²SCAN with a share of exact exchange that follows the sheet's calculated screening, from 6% at short range to 100% at long range. Spin–orbit coupling is only in the values that name it, which are single points with any moment along the normal. Each listed charge's lowest state in the main cell was tested by our DFT code's search for lower electronic states. A charged cell is corrected to a lone defect by our own form of the dielectric-slab correction (after Komsa and others, Phys. Rev. X 4, 031044), with r²SCAN+rVV10's static polarisabilities and the far atoms' potentials.", "lab_check_and_known_error": "This kind missed its lab check for levels, sites and ionisation energies, and passed it for the type of doping. The levels were measured by tunnelling in Mo and W dichalcogenides on substrates, while these sheets are free, and are themselves uncertain by 0.1 to 0.35 eV. With spin–orbit shifts added, HSE06's one-electron levels missed 21 measured depths by 0.30 eV on average (14% of the gap, against a mark of 10%), mostly by being shallower, and ordered 87% of clearly different pairs rightly. Its charge transition levels missed 12 by 0.29 eV (15%), the screened hybrid's by 0.27 (14%), and both ordered only 55% rightly. HSE06 had the measured type of doping in 24 of 26 cases, and the site, shape or spin in 10 of 14, some of them measured on thicker crystals, and two hosts' ionisation energies missed by 3% on average. Before doubtful measurements were set aside those were 25 of 29, 10 of 15 and, for three hosts, 6%. No formation energy was checked against a measurement. In r²SCAN+rVV10, and mostly in Mo and W dichalcogenides, a cell about twice as large moved formation energies and levels by 0.02 eV on average (under 1% of the mean energy or gap), though a shallow carrier's can move by 0.2. In that functional VASP repeated 49 formation energies to 0.02 eV on average (0.7% of their mean size), and 99 levels to under 0.01 eV (0.3% of the gap). In 59 cases from across this kind, a search with three times the starts found an HSE06 state that was over 0.1 eV lower (4% of a typical gap) at 10 of 195 charges, by up to 0.85 eV, though at none in a Mo or W dichalcogenide.", "definitions": "A defect counts as named while its guests stay near their sites and no other atom leaves its own by most of a bond. Other defects of the same atoms, such as swaps, weren't searched in full. Charge transition levels are thermodynamic, between the lowest shapes and spins found at each charge, and include the weakly screened energy of charging a sheet in vacuum. Of the band gaps, only the screened hybrid's and G₀W₀'s have that energy too, so a level just beyond another method's edge (a negative depth) can be inside a free sheet's gap. The screened hybrid's depths can be a few tenths of an eV too large, as its gap is mostly wider than G₀W₀'s and lacks spin–orbit coupling. A substrate or a dielectric would narrow the gap, and make donors and acceptors shallower. A carrier spreads over the cell if its mean weight on the outer half of the atoms is over 60% of that on all. A charge that is only such a carrier isn't counted, and a method that doesn't hold a charge has no value for its levels. A defect that is positive at mid-gap acts as a donor, and one that is negative as an acceptor, while a neutral one may still be a deep trap. There two charges are given where a level lies within 0.1 eV, and a neutral defect's spread carrier counts as given up. The screening length is 2π times the in-plane polarisability. One-electron levels are Kohn–Sham eigenvalues above that method's valence band, aligned by the far atoms with no charge correction. They're among the ten bands on either side of the last filled one, less those that spread over the cell. Without spin or spin–orbit coupling each holds two electrons. HSE06's solid reservoirs have r²SCAN+rVV10's cells, which are scaled to its own minimum unless they hold layers, chains or molecules. In a limit that is rich in one of the host's elements, the monolayer sets the other's, and no further compound is considered. A method in which the monolayer is unstable against its elements has no such limits. Heights count from the bent sheet, and nearest atoms are in Å from the defect's middle, with z along the normal. Moments are Hirshfeld's. A small v is a vacancy.", "notes": ["Y_Mo(+1) has another spin within 0.05 eV in HSE06, so its spin is undecided.", "Y_Mo(0) has opposed moments in HSE06, which favours them, so it may be a broken-symmetry stand-in for the true spin state. Its largest moment is 0.4 μB there, and 0.3 in r²SCAN+rVV10.", "Y_Mo(-1) has opposed moments in HSE06, which favours them, so it may be a broken-symmetry stand-in for the true spin state. Its largest moment is 0.2 μB there, and 0.0 in r²SCAN+rVV10.", "At the charge +2, HSE06 didn't hold a further hole at the defect.", "In the screened hybrid the charge +1 is stable over less than 0.15 eV, which is within the method's error.", "In the screened hybrid the charge -2 is stable over less than 0.15 eV, which is within the method's error."], "host_values": {"lattice_constants_Å": {"HSE06": [3.213], "r²SCAN+rVV10": [3.236], "rev-vdW-DF2": [3.233]}, "bonds_in_HSE06_Å": {"Mo–S": [2.4]}, "band_gap_eV": {"HSE06": 1.75, "screened hybrid": 2.24, "r²SCAN+rVV10": 1.29, "rev-vdW-DF2": 1.31, "r²SCAN+rVV10 with spin–orbit coupling": 1.29}, "valence_band_from_the_vacuum_eV": {"HSE06": -6.28, "screened hybrid": -6.51, "r²SCAN+rVV10": -6.02, "rev-vdW-DF2": -6.06, "r²SCAN+rVV10 with spin–orbit coupling": -6.01}, "static_screening_length_in_r²SCAN+rVV10_Å": 43.9, "formation_energy_eV_per_formula_unit": {"HSE06": -2.88, "r²SCAN+rVV10": -2.74, "rev-vdW-DF2": -2.64}}, "formation_energy_when_neutral_eV": {"from hcp Y and bcc Mo": {"HSE06": 0.4, "r²SCAN+rVV10": -0.01, "rev-vdW-DF2": 0.24}, "on the two limits": "They are lower bounds, since a guest's own compounds with the host's elements may form first, which can raise them by several eV.", "Mo-rich, with Y from hcp Y": {"HSE06": 0.4, "r²SCAN+rVV10": -0.01, "rev-vdW-DF2": 0.24}, "S-rich, with Y from hcp Y": {"HSE06": -2.48, "r²SCAN+rVV10": -2.75, "rev-vdW-DF2": -2.39}}, "charge_with_the_Fermi_level_at_mid_gap": {"HSE06": "0 or -1", "screened hybrid": "-1", "r²SCAN+rVV10": "-1", "rev-vdW-DF2": "-1"}, "charges_stable_within_the_gap": {"HSE06": [0, -1], "screened hybrid": [1, 0, -1, -2]}, "charge_transition_levels": [{"transition": "(+1/0)", "from_the_vacuum_eV": {"HSE06": -6.45, "screened hybrid": -6.43, "r²SCAN+rVV10": -6.38, "rev-vdW-DF2": -6.39, "r²SCAN+rVV10 with spin–orbit coupling": -6.38}, "above_the_valence_band_eV": {"HSE06": -0.17, "screened hybrid": 0.08, "r²SCAN+rVV10": -0.37, "rev-vdW-DF2": -0.34, "r²SCAN+rVV10 with spin–orbit coupling": -0.37}, "below_the_conduction_band_eV": {"HSE06": 1.92, "screened hybrid": 2.16, "r²SCAN+rVV10": 1.66, "rev-vdW-DF2": 1.65, "r²SCAN+rVV10 with spin–orbit coupling": 1.66}}, {"transition": "(0/-1)", "from_the_vacuum_eV": {"HSE06": -5.47, "screened hybrid": -5.5, "r²SCAN+rVV10": -5.54, "rev-vdW-DF2": -5.61, "r²SCAN+rVV10 with spin–orbit coupling": -5.53}, "above_the_valence_band_eV": {"HSE06": 0.8, "screened hybrid": 1.01, "r²SCAN+rVV10": 0.48, "rev-vdW-DF2": 0.45, "r²SCAN+rVV10 with spin–orbit coupling": 0.48}, "below_the_conduction_band_eV": {"HSE06": 0.95, "screened hybrid": 1.23, "r²SCAN+rVV10": 0.81, "rev-vdW-DF2": 0.86, "r²SCAN+rVV10 with spin–orbit coupling": 0.81}}, {"transition": "(-1/-2)", "from_the_vacuum_eV": {"HSE06": -4.36, "screened hybrid": -4.35, "r²SCAN+rVV10": -4.32, "rev-vdW-DF2": -4.34, "r²SCAN+rVV10 with spin–orbit coupling": -4.32}, "above_the_valence_band_eV": {"HSE06": 1.92, "screened hybrid": 2.15, "r²SCAN+rVV10": 1.69, "rev-vdW-DF2": 1.72, "r²SCAN+rVV10 with spin–orbit coupling": 1.69}, "below_the_conduction_band_eV": {"HSE06": -0.16, "screened hybrid": 0.09, "r²SCAN+rVV10": -0.4, "rev-vdW-DF2": -0.41, "r²SCAN+rVV10 with spin–orbit coupling": -0.4}}], "agreement_of_the_methods": "HSE06, r²SCAN+rVV10 and rev-vdW-DF2 disagree on the sign of the formation energy from the elements, and span 0.41 eV, or 102% of the largest. HSE06, screened hybrid, r²SCAN+rVV10 and rev-vdW-DF2 agree on its charge at mid-gap, though a level lies close to there. From the vacuum, the 4 functionals' (+1/0) levels span 0.07 eV, or 4% of HSE06's gap. From the vacuum, the 4 functionals' (0/-1) levels span 0.14 eV, or 8% of HSE06's gap. From the vacuum, the 4 functionals' (-1/-2) levels span 0.04 eV, or 2% of HSE06's gap.", "states": [{"charge": 1, "method": "HSE06", "net_spin_μB": 2, "structure": "One Y lies on a site of Mo, with 6 S at 2.65 Å and 6 Mo at 3.37 Å.", "largest_moments_μB": ["Mo 0.28", "Mo 0.28", "Mo 0.27", "Mo 0.27", "Mo 0.27", "Mo 0.27", "Y 0.13"], "Bader_charges_e": ["Y +1.85"], "one_electron_levels_in_the_gap_eV": {"HSE06": ["0.50: up, empty, 52% on Mo, 41% on S, 7% on Y", "1.35: up, empty, 76% on Mo, 23% on S", "0.51 (×2): down, empty, 66% on Mo, 28% on S, 6% on Y", "1.09: down, empty, 56% on Mo, 37% on S, 7% on Y"], "r²SCAN+rVV10 with spin–orbit coupling": ["0.03: empty", "0.10: empty", "0.21: empty", "0.57: empty", "0.98: empty"]}, "charge_correction_eV": 0.71, "nearest_atoms": ["Y 0.00 0.00 0.00", "S 0.00 2.14 1.56", "S 0.00 2.14 -1.56", "S 1.85 -1.07 1.56", "S 1.85 -1.07 -1.56", "S -1.86 -1.07 1.56", "S -1.86 -1.07 -1.56", "Mo 1.75 -2.88 0.00", "Mo 3.37 -0.07 0.00", "Mo -1.75 -2.88 0.00", "Mo -1.62 2.96 0.00", "Mo 1.62 2.95 0.00", "Mo -3.37 -0.07 0.00"], "next_states_found": [{"higher_by_eV": {"HSE06": 0.02}, "net_spin_μB": 0, "structure": "One Y lies on a site of Mo, with 6 S at 2.65 Å and 6 Mo at 3.35 (×4) and 3.39 (×2) Å. Its moments are opposed (a broken-symmetry state), so this isn't a true gap between multiplets."}]}, {"charge": 0, "method": "HSE06", "net_spin_μB": 1, "structure": "One Y lies on a site of Mo, with 6 S at 2.64 Å and 6 Mo at 3.35 Å.", "largest_moments_μB": ["Mo 0.38", "Mo 0.38", "Mo 0.34", "Mo 0.34", "Mo -0.32", "Mo -0.32", "Y 0.07"], "Bader_charges_e": ["Y +1.84"], "one_electron_levels_in_the_gap_eV": {"HSE06": ["0.93: up, empty, 57% on Mo, 36% on S, 7% on Y", "1.57: up, empty, 77% on Mo, 23% on S", "0.70: down, empty, 65% on Mo, 28% on S, 6% on Y", "1.17: down, empty, 57% on Mo, 36% on S, 7% on Y"], "r²SCAN+rVV10 with spin–orbit coupling": ["0.21: empty", "0.46: empty", "0.63: empty", "1.17: empty"]}, "nearest_atoms": ["Y 0.00 0.00 0.00", "S -0.02 2.13 1.57", "S -1.85 -1.05 1.56", "S -0.02 2.13 -1.57", "S -1.85 -1.05 -1.57", "S 1.84 -1.06 -1.57", "S 1.84 -1.06 1.57", "Mo -1.64 2.93 0.00", "Mo -3.36 -0.04 0.00", "Mo 1.60 2.94 0.00", "Mo -1.75 -2.85 0.00", "Mo 1.73 -2.88 0.00", "Mo 3.36 -0.06 0.00"], "next_states_found": [{"higher_by_eV": {"HSE06": 0.15}, "net_spin_μB": 3, "structure": "One Y lies on a site of Mo, with 6 S at 2.64 Å and 6 Mo at 3.36 Å."}]}, {"charge": -1, "method": "HSE06", "net_spin_μB": 0, "structure": "One Y lies on a site of Mo, with 6 S at 2.64 Å and 6 Mo at 3.34 Å.", "largest_moments_μB": ["Mo 0.24", "Mo -0.24", "Mo 0.23", "Mo -0.22"], "Bader_charges_e": ["Y +1.82"], "one_electron_levels_in_the_gap_eV": {"HSE06": ["0.10: up, filled, 66% on Mo, 29% on S, 5% on Y", "0.19: up, filled, 65% on Mo, 30% on S, 5% on Y", "1.07: up, empty, 55% on Mo, 38% on S, 7% on Y", "0.08: down, filled, 65% on Mo, 30% on S, 5% on Y", "0.23: down, filled, 66% on Mo, 28% on S, 6% on Y", "1.05: down, empty, 55% on Mo, 38% on S, 7% on Y"], "r²SCAN+rVV10 with spin–orbit coupling": ["0.02 (×2): filled", "0.11 (×2): filled", "0.63 (×2): empty"]}, "charge_correction_eV": 0.73, "nearest_atoms": ["Y 0.00 0.00 -0.01", "S 0.00 2.13 1.55", "S -1.84 -1.06 1.55", "S 1.84 -1.06 1.55", "S -1.84 -1.06 -1.56", "S 0.00 2.13 -1.56", "S 1.85 -1.06 -1.56", "Mo -1.71 -2.86 0.00", "Mo -3.34 -0.05 0.00", "Mo -1.63 2.92 0.00", "Mo 1.71 -2.87 0.00", "Mo 3.34 -0.06 0.00", "Mo 1.62 2.93 0.00"], "next_states_found": [{"higher_by_eV": {"HSE06": 0.21}, "net_spin_μB": 2, "structure": "One Y lies on a site of Mo, with 6 S at 2.64 (×5) and 2.65 Å and 6 Mo at 3.33 (×2), 3.34 (×2) and 3.36 (×2) Å."}]}, {"charge": -2, "method": "HSE06", "net_spin_μB": 1, "structure": "One Y lies on a site of Mo, with 6 S at 2.63 Å and 6 Mo at 3.33 Å.", "largest_moments_μB": ["Mo 0.12", "Mo 0.12", "Mo 0.12", "Mo 0.12", "Mo 0.11", "Mo 0.11", "Y 0.07"], "Bader_charges_e": ["Y +1.80"], "one_electron_levels_in_the_gap_eV": {"HSE06": ["0.18 (×2): up, filled, 66% on Mo, 30% on S, 5% on Y", "0.70: up, filled, 53% on Mo, 40% on S, 7% on Y", "0.44 (×2): down, filled, 64% on Mo, 30% on S, 6% on Y", "1.26: down, empty, 55% on Mo, 39% on S, 6% on Y"], "r²SCAN+rVV10 with spin–orbit coupling": ["0.09: filled", "0.17: filled", "0.27: filled", "0.34: filled", "0.63: filled", "0.88: empty"]}, "charge_correction_eV": 2.95, "nearest_atoms": ["Y 0.00 0.00 0.00", "S 0.00 2.11 1.57", "S 1.83 -1.05 1.57", "S 1.83 -1.06 -1.58", "S -1.83 -1.05 1.57", "S 0.00 2.11 -1.58", "S -1.83 -1.05 -1.58", "Mo 1.70 -2.86 0.00", "Mo 3.33 -0.04 0.00", "Mo 1.63 2.91 0.00", "Mo -3.33 -0.05 0.00", "Mo -1.71 -2.86 0.00", "Mo -1.63 2.91 0.00"]}], "run_times": ["r²SCAN+rVV10 single point in our DFT code (48 atoms): 21 s on 4 vCPUs (Intel Xeon).", "r²SCAN+rVV10 rough relaxations of the search, up to eight in turn, in our DFT code, 16 runs (48 atoms): 66 to 1,353 s each on 4 vCPUs (AMD EPYC 9755).", "relaxations with a learned potential, and not DFT (48 atoms): 5 s on one shared H100.", "r²SCAN+rVV10 single point in our DFT code, 6 runs (108 atoms): 36 to 196 s each on 16 vCPUs (AMD EPYC 9755, Intel Xeon, Intel Xeon 6975P-C).", "r²SCAN+rVV10 relaxation in our DFT code, 8 runs (108 atoms): 71 to 465 s each on 16 vCPUs (AMD EPYC 9755, Intel Xeon 6975P-C).", "HSE06 single point in our DFT code (108 atoms): 9 s on one H200.", "HSE06 relaxation in our DFT code, 10 runs (108 atoms): 12 to 44 s each on one H100.", "HSE06 search for a lower electronic state in our DFT code, 4 runs (108 atoms): 33 to 77 s each on one H100.", "r²SCAN+rVV10 search for a lower electronic state in our DFT code, 5 runs (108 atoms): 318 to 1,227 s each on 16 vCPUs (AMD EPYC 9755, Intel Xeon 6975P-C).", "screened hybrid single point in our DFT code (108 atoms): 485 s on 16 vCPUs (AMD EPYC).", "screened hybrid single point with a search for a lower electronic state in our DFT code, 4 runs (108 atoms): 73 to 116 s each on one H100.", "rev-vdW-DF2 single point in our DFT code (108 atoms): 69 s on 16 vCPUs (Intel Xeon).", "rev-vdW-DF2 relaxation with a search for a lower electronic state in our DFT code, 4 runs (108 atoms): 94 to 261 s each on 16 vCPUs (AMD EPYC 9755, Intel Xeon 6975P-C).", "r²SCAN+rVV10 spin–orbit single point in our DFT code (108 atoms): 188 s on 32 vCPUs (Intel Xeon).", "r²SCAN+rVV10 spin–orbit single point with a search for a lower electronic state in our DFT code, 4 runs (108 atoms): 18 to 70 s each on one H100."]}